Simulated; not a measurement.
{"formula": "KBaSiO3(OH)", "space_group": "P2_1", "property": "relaxed structure and formation energy", "method": {"name": "r²SCAN", "program": "dft", "known_error": "On oxides and halides in our tests, it missed measured formation enthalpies by 0.07 eV per atom and volumes by 1% on average. Its competing phases and elements may have used any of our builds. Put on one zero, their energies agreed within 0.13 meV per atom in nine of ten, but about one magnetic run in fifty ended in another state."}, "notes": ["A learned potential took the relaxation's first steps, and DFT finished it. No distortion of lower symmetry was looked for, except any that an order of spins or orbitals brings, so the crystal may be unstable against one.", "The hull is built from a list of measured and predicted phases of these elements, in the same method. Most of those were relaxed by a learned potential and then loosely by DFT, which in a few left the potential's cell as it was.", "A label such as O1 counts that element's sites, in the structure's order.", "Our list of phases has no other structure of this formula, so none was compared.", "The relaxed crystal is itself among the listed phases, one from the Materials Project.", "The gap in r²SCAN is typically 20 to 30% too narrow, by our tests."], "values": {"formation_energy_eV_per_atom": -2.567, "energy_above_hull_meV_per_atom": 22, "cohesive_energy_eV_per_atom": 5.22, "band_gap_eV": 4.65, "gap_is_direct": true, "least_direct_gap_eV": 4.65, "density_g_per_cm3": 3.66, "volume_Å3_per_atom": 15.29, "magnetic_order": "none", "dimensions_of_bonding": 3, "is_polar": true, "nearest_neighbours_Å": {"H–O": 1.0, "Si–O": 1.62, "K–O": 2.63, "Ba–O": 2.64}, "neighbours": {"K": "9 O at 2.63 to 3.49 Å and 2 Si at 3.30 and 3.40 Å [1 more O at 3.71 Å]", "Ba": "6 O at 2.64 to 2.83 Å [BaO₆ octahedron, angles 75 to 108°]", "H": "1 O at 1.00 Å, facing 1 O at 1.66 Å (O–H···O 175°)", "Si": "4 O (2 at 1.62, 1 at 1.63 and 1 at 1.71 Å) [SiO₄ tetrahedron, angles 106 to 114°]", "O1": "1 Si at 1.63 Å, 1 Ba at 2.64 Å and 2 K at 2.74 and 3.02 Å", "O2": "1 H at 1.00 Å, 1 Si at 1.71 Å, 1 Ba at 2.83 Å and 3 K (1 at 2.85, 1 at 3.13 and 1 at 3.49 Å)", "O3": "1 Si at 1.62 Å, 2 Ba at 2.68 and 2.74 Å and 2 K at 2.93 and 3.09 Å", "O4": "1 Si at 1.62 Å, 2 K at 2.63 and 3.18 Å and 2 Ba at 2.64 and 2.65 Å"}, "shortest_distances_of_other_pairs_Å": {"K–Ba": 3.69, "Ba–Si": 3.76}, "lowest_mixture_of_other_formulas": [{"formula": "K4BaSi3O9", "space_group": "Ama2", "share_of_atoms": 0.354, "formation_energy_eV_per_atom": -2.75, "structure_is_from": "the Materials Project"}, {"formula": "Ba2SiO4", "space_group": "Pnma", "share_of_atoms": 0.292, "formation_energy_eV_per_atom": -3.263, "structure_is_from": "the Materials Project"}, {"formula": "KOH·H2O", "space_group": "P2_1/c", "share_of_atoms": 0.25, "formation_energy_eV_per_atom": -1.302, "structure_is_from": "the Materials Project"}, {"formula": "BaSiO3", "space_group": "C2/c", "share_of_atoms": 0.104, "formation_energy_eV_per_atom": -3.243, "structure_is_from": "the Materials Project"}], "energy_above_that_mixture_meV_per_atom": 22}, "structure": {"cell": {"a": 5.805, "b": 8.069, "c": 5.948, "beta": 118.6}, "sites": [["K", "2a", 0.1281, 0, 0.3014], ["Ba", "2a", 0.4811, 0.2534, 0.9989], ["H", "2a", 0.0129, 0.2836, 0.4459], ["Si", "2a", 0.2056, 0.5181, 0.3789], ["O", "2a", 0.009, 0.6746, 0.3283], ["O", "2a", 0.0143, 0.3436, 0.2988], ["O", "2a", 0.3436, 0.5171, 0.1989], ["O", "2a", 0.4109, 0.5007, 0.6821]], "relaxed_in": "r²SCAN", "before_relaxation": {"source": "a calculated one from the Materials Project", "space_group": "P2_1", "cell": {"a": 5.883, "b": 8.132, "c": 6.044, "beta": 118.32}, "sites": [["K", "2a", 0.1302, 0, 0.2967], ["Ba", "2a", 0.4861, 0.2521, 0.9934], ["H", "2a", 0.0135, 0.2789, 0.4614], ["Si", "2a", 0.2011, 0.5145, 0.3787], ["O", "2a", 0.0018, 0.6713, 0.317], ["O", "2a", 0.0125, 0.3393, 0.3125], ["O", "2a", 0.3374, 0.508, 0.1982], ["O", "2a", 0.4064, 0.5056, 0.6802]]}}, "notes_on_the_results": {"notes": ["Through its 6 O, Ba shares edges with 2 Ba, and corners with 6 Si. Through its 4 O, Si shares corners with 6 Ba. That count leaves out K.", "The formation energy is relative to bcc K, bcc Ba, H₂ molecules, diamond Si and O₂ molecules.", "No moments survive from a start with parallel spins.", "The band gap is direct, at Γ."]}, "run_times": {"relaxation_and_ground_state": ["The learned potential PET-MAD, first guess at the structure, which DFT may not use (16 atoms): 16 s on 4 vCPUs (AMD EPYC).", "r²SCAN single point, 2 runs (16 atoms): 34 s (48 k-points, spin-polarised) and 46 s (144 k-points) on 4 vCPUs (Intel Xeon).", "r²SCAN relaxation (16 atoms, 48 k-points, 7 steps): 29 s on 16 vCPUs (Intel Xeon).", "r²SCAN single point with band energies (16 atoms, 48 k-points, bands at 93 k-points): 14 s on 16 vCPUs (Intel Xeon).", "r²SCAN single point with band energies (16 atoms, 48 k-points, bands at 5 k-points): 35 s on 4 vCPUs (Intel Xeon).", "Together these used 20 vCPU-minutes."]}}